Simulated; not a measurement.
{"formula": "AgGaSiSe4", "space_group": "I-4", "property": "point defect", "of": {"defect": "Sn on Ga's site"}, "method": {"name": "r²SCAN+rVV10 supercell at one k-point, searched from several starting structures in PBEsol, corrected for its size, and set against HSE06's band edges", "program": "VASP 6.6.1, with our DFT code for the band edges and the permittivity, and pydefect 0.10.1 for the correction"}, "notes": ["Charges from +1 to −1 were calculated, in a supercell of 56 atoms whose images lie 11.5 Å apart. There, at one mean-value k-point, away from Γ, VASP relaxed nine defect structures with PBEsol, and then, with r²SCAN+rVV10, the best at each charge that the defect held. A relaxation stops, often at its first step in the second functional, once it is predicted to gain under 4 meV more in the first or 8 meV in the second, and that gain is counted. One that runs out of steps may have up to 50 meV left. The size correction (after Kumagai and Oba) uses a static permittivity of 9.3 to 10.0 by axis.", "The remaining notes are on the crystal's structure and ground state.", "r²SCAN+rVV10 puts Cu's and Ag's filled d levels too high, so such a compound's gap is typically 0.6 to 1.1 eV too narrow, and can close."], "caution": "Some of these results are doubtful; see the notes after them.", "values": {"host_band_gap_eV": 2.64, "stable_charges": [1, 0, -1], "transition_levels": [{"charges": "+1/0", "above_valence_band_eV": 1.38, "below_conduction_band_eV": 1.26}, {"charges": "0/-1", "above_valence_band_eV": 1.51, "below_conduction_band_eV": 1.13}], "formation_energy_with_fermi_level_at_valence_band_top_eV": {"+1": -0.59, "0": 0.79, "-1": 2.31}, "formation_energy_with_fermi_level_in_mid_gap_eV": 0.73, "growth_for_these_energies": {"favours_the_defect": "most", "chemical_potentials_from_elements_at_0_K_eV": {"Sn": -0.75, "Ga": -1.44}, "in_equilibrium_with": ["solid SiSe₂ (structure by analogy)", "solid AgSnSe₂ from the Materials Project"]}, "unpaired_electrons": {"+1": 0, "0": 1, "-1": 0}, "capture_of_a_carrier": {"charge_before": 0, "captures": "hole", "zero_phonon_line_eV": 1.38, "relaxation_energy_eV": 0.47, "mean_phonon_energy_meV": 22, "huang_rhys_factor": 21.2, "classical_barrier_to_nonradiative_capture_eV": 0.44, "emission_peak_if_radiative_eV": 0.91, "emission_width_at_300_K_eV": 0.38}}, "structure": {"cell": {"a": 5.749, "c": 10.253}, "sites": [["Ag", "2a", 0, 0, 0], ["Ga", "2c", 0, 0.5, 0.25], ["Si", "2b", 0, 0, 0.5], ["Se", "8g", 0.2146, 0.2336, 0.6346]], "relaxed_in": "r²SCAN+rVV10", "starting_structure": "a guess, made by putting other elements into a structure that a learned potential had relaxed, and scaling its cell"}, "ground_state": {"method": "r²SCAN+rVV10", "program": "our DFT code", "energy_above_hull_meV_per_atom": 0, "magnetic_order": "none"}, "notes_on_the_results": {"notes": ["Aligned by the mean electrostatic potential, HSE06's valence-band top lies 0.38 eV below r²SCAN+rVV10's, and its conduction-band bottom 0.24 eV above r²SCAN+rVV10's, whose gap is 2.02 eV with the supercell's settings. Unless it is said below, a deep level stays put while those edges move, so its depth changes by that edge's shift.", "At a charge of +1, it has 4 Se at 2.57 Å, where Ga had 4 Se at 2.43 Å. At a charge of 0, with one unpaired electron and 86% of the atoms' spin on one Sn and four Se, it has 4 Se at 2.70 Å, where Ga had 4 Se at 2.43 Å. At a charge of −1, it has 4 Se at 2.78 to 2.86 Å and 1 Ag at 3.37 Å, where Ga had 4 Se at 2.43 Å, and lies 0.5 Å off the site.", "At a charge of 0 the defect can capture a hole from the valence-band top, which frees 1.38 eV. The atoms then move, by 4.5 amu^½ Å in mass-weighted distance, and give 0.47 eV to phonons, so the emission peaks at 0.91 eV. Of that relaxation, 0.05 eV is the correction for the cell's size, mostly for the ions' polarisation beyond it. The motion and its forces are only those within the cell. By the forces that set off that motion, the phonons' mean energy is 22 meV, and so the Huang–Rhys factor is 21. That makes the band 0.24 eV wide at half its height in the cold, and 0.38 eV at 300 K. The two states' parabolas cross 0.44 eV up, which is the classical barrier to capture without light. Any error in HSE06's gap passes into these energies. Stiff modes rule the phonons' mean energy, so the Huang–Rhys factor is a lower bound. In our tests in GaN, this method's emission peaks were 0.15 to 0.9 eV too low.", "With the Fermi level less than 0.59 eV above the valence-band top, or less than 0.33 eV below the conduction-band bottom, its energy is below zero, so it would form until it had pushed the Fermi level back.", "The charge 0 is stable by only 0.07 eV, which is within this method's error, so it may not be stable at all. Only the nearest neighbours are listed, so longer bonds may be left out. HSE06 often makes so wide a gap too narrow, by a few tenths of an eV or, in the widest, by over 2 eV, so levels may lie further from one edge or both than is given, and one just inside the true gap may be missed. The edges' error also passes into the formation energies of charged states, and of those with a shallow or localised carrier."], "on_the_method": {"known_error": "Twenty donors' levels were 0.15 eV from measured ones on average, but the seven deeper than 0.1 eV were 0.4 off and the worst 1.4; formation energies were 0.5 eV off for Schottky and Frenkel pairs, nearly all in halides, and a like calculation of neutral oxygen vacancies was 0.8 eV off."}}, "run_times": {"this_property": ["Our DFT code, r²SCAN single point, 2 runs (7 atoms): 9 s (4×4×4 k-mesh) and 13 s (245 k-points) on 4 vCPUs (AMD EPYC).", "Our DFT code, r²SCAN single point with band energies, 2 runs (7 atoms, 4×4×4 k-mesh): 8 s (bands at 13 k-points) and 14 s (bands at 63 k-points) on 4 vCPUs (AMD EPYC).", "Our DFT code, HSE06 single point with band energies (7 atoms, 4×4×4 k-mesh, bands at 3 k-points): 2.2 min on 16 vCPUs (Intel Xeon).", "Our DFT code, r²SCAN single point with band energies (7 atoms, 5×5×5 k-mesh, bands at 4 k-points): 14 s on 4 vCPUs (Intel Xeon).", "Our DFT code, r²SCAN DFPT Γ-point phonons, permittivity and Born charges with their ground state (7 atoms, 5×5×5 k-mesh, further k-points of its own for the field's response): 51 s on 16 vCPUs (Intel Xeon).", "pydefect, finite-size charge corrections, 10 runs: 2 to 3 s each on 4 vCPUs, summing to 22 s.", "Its runs, timed or not, include those on the perfect crystal, and any on an element, but not those behind its hull of competing phases."]}}